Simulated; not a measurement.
{"material": "amorphous Hf₀.₈Ga₀.₂O₁.₉ on 4H-SiC", "family": "amorphous insulators on GaN and silicon carbide", "design": {"channel": "4H-SiC", "host": "Hf", "guest": "Ga", "share": 0.2, "nitrogen": 0}, "what": "one cell of amorphous Hf₀.₈Ga₀.₂O₁.₉", "formula": "Ga8Hf32O76", "method": "Quenched from the melt with the learned potential PET-MAD, which also gave the vibrations, and relaxed with its cell in r²SCAN (our DFT code). The gap with vibrations is from one snapshot, so its difference from the gap at rest is noisy. A gap is at Γ. It passes over one filled level for every 20 anions, and up to as many empty ones that are spread over fewer than ten atoms. The optical permittivity is from r²SCAN in VASP.", "check_against_measurements": {"summary": "Barriers for holes were compared with 18 photoemission values from three groups, mostly of simple oxides on GaN. A change of insulator within one group's values was 0.63 eV off, against 1.03 eV for predicting no change, but among the metal oxides alone it was hardly better than predicting no change. Barriers for electrons failed the same check (1.6 eV off, no better than no change), and oxynitrides, the interface's own dipole and the other properties are unchecked.", "properties": {"barrier for holes": {"bar": "missed, with an error in a change of 0.63 eV, where 0.5 was allowed and predicting no change gives 1.03", "least_change_taken_as_resolved": "0.65 eV"}}, "failed": {"barrier for electrons": "an error in a change of 1.63 eV, against a bar of 0.50 and 1.60 for predicting no change"}}, "known_limit": "Against 12 measured cases on GaN and SiC, ten of this method's conduction edges were within about 0.8 eV, as often high as low. MgO's was about 3 eV too low, and that of an oxide of Al and Ti 1.5 eV too high. So a change in the barrier for electrons between insulators was no better than predicting none.", "caveats": ["By our own rule, a cell is partly crystallised if its cations' strongest Bragg peak is over half a perfect crystal's. Glassy ones have 0.15 to 0.4 of it, and some lie between.", "The hybrid's gaps of these glasses can miss those of real films by about 2 eV either way. Silica's is 9.9 eV against a measured 8.9 (Afanas'ev and Stesmans, 2000), and MgO's barriers on GaN are 2.3 eV for holes and 0.1 for electrons, against a measured 1.2 and 2.8 (Supardan and colleagues, 2019)."], "quench_ps": 13.8, "partly_crystallised": false, "density_g_cm3": 8.476, "optical_permittivity_zz": 4.111, "gap_ev": {"r2scan": 4.157, "hse06": 5.248, "dielectric_dependent_pbe0": 5.93, "dielectric_dependent_pbe0_with_vibrations": 5.502}, "cations": {"Ga": {"anions_around": 4.375, "median_bond_angstrom": 1.891}, "Hf": {"anions_around": 6.562, "median_bond_angstrom": 2.126}}, "largest_force_left_ev_angstrom": 0.249, "structure_from_learned_potential": {"lattice_angstrom": [[11.505, 0.0, 0.0], [0.0, 11.505, 0.0], [0.0, 0.0, 11.505]], "sites_fractional": [["O", 0.7921, 0.471, 0.4907], ["Ga", 0.4851, 0.1648, 0.3307], ["O", 0.2481, 0.2674, 0.7373], ["O", 0.5844, 0.1771, 0.1636], ["Hf", 0.2456, 0.1818, 0.0773], ["O", 0.6053, 0.9295, 0.1207], ["Hf", 0.1243, 0.6877, 0.1976], ["O", 0.5197, 0.3247, 0.3077], ["Hf", 0.3149, 0.6945, 0.9191], ["O", 0.1968, 0.8267, 0.8481], ["O", 0.3728, 0.831, 0.0108], ["Hf", 0.917, 0.4171, 0.5974], ["O", 0.3004, 0.0128, 0.1016], ["Hf", 0.6525, 0.3498, 0.1745], ["O", 0.8519, 0.0528, 0.0933], ["O", 0.5949, 0.326, 0.8441], ["Hf", 0.4259, 0.8984, 0.1859], ["Hf", 0.5717, 0.5008, 0.9125], ["O", 0.368, 0.1927, 0.9504], ["Hf", 0.1363, 0.5269, 0.4339], ["O", 0.332, 0.7959, 0.3098], ["O", 0.2657, 0.6397, 0.0993], ["O", 0.116, 0.7158, 0.3809], ["O", 0.1272, 0.5292, 0.2603], ["O", 0.0312, 0.2721, 0.6402], ["Hf", 0.1531, 0.9299, 0.7036], ["O", 0.8506, 0.2517, 0.5002], ["O", 0.7408, 0.9025, 0.7965], ["Hf", 0.0859, 0.2577, 0.8067], ["O", 0.519, 0.7209, 0.1884], ["O", 0.9816, 0.7937, 0.2259], ["Hf", 0.8687, 0.0204, 0.8373], ["O", 0.0315, 0.5553, 0.5897], ["O", 0.0195, 0.6189, 0.0618], ["O", 0.5187, 0.5507, 0.4827], ["O", 0.1129, 0.2685, 0.9868], ["O", 0.7549, 0.3113, 0.3127], ["Hf", 0.9719, 0.861, 0.3925], ["Hf", 0.1118, 0.4624, 0.9976], ["O", 0.8053, 0.6393, 0.6544], ["O", 0.503, 0.1823, 0.7047], ["Hf", 0.4921, 0.6821, 0.3605], ["Hf", 0.941, 0.1188, 0.5727], ["O", 0.8912, 0.728, 0.476], ["Ga", 0.5281, 0.3471, 0.6893], ["Ga", 0.2407, 0.9279, 0.9792], ["Hf", 0.4251, 0.4002, 0.438], ["O", 0.3808, 0.2173, 0.4608], ["O", 0.674, 0.6739, 0.3634], ["O", 0.0931, 0.1528, 0.4663], ["O", 0.0455, 0.9911, 0.2883], ["Ga", 0.9063, 0.3255, 0.3493], ["O", 0.0064, 0.4071, 0.4318], ["O", 0.1236, 0.8325, 0.0589], ["Hf", 0.9523, 0.2238, 0.0717], ["Ga", 0.1056, 0.1378, 0.3056], ["O", 0.2952, 0.8637, 0.628], ["O", 0.2326, 0.2054, 0.2456], ["O", 0.9536, 0.9066, 0.9378], ["O", 0.8228, 0.3631, 0.7291], ["Ga", 0.6939, 0.2724, 0.4552], ["Hf", 0.6234, 0.0583, 0.7312], ["O", 0.979, 0.2294, 0.2475], ["Hf", 0.8421, 0.5663, 0.048], ["Hf", 0.4678, 0.8454, 0.6684], ["O", 0.7482, 0.4617, 0.9375], ["O", 0.0604, 0.4178, 0.8353], ["O", 0.3887, 0.7059, 0.7599], ["O", 0.5813, 0.3352, 0.5377], ["O", 0.4374, 0.7573, 0.5137], ["O", 0.3908, 0.4162, 0.6204], ["O", 0.005, 0.0413, 0.7215], ["O", 0.7503, 0.4935, 0.1715], ["Hf", 0.3741, 0.5056, 0.1283], ["Hf", 0.7622, 0.3012, 0.8725], ["O", 0.0785, 0.0879, 0.0848], ["O", 0.9205, 0.1901, 0.8884], ["O", 0.4698, 0.9785, 0.7875], ["O", 0.7899, 0.1084, 0.6857], ["O", 0.7943, 0.8942, 0.3071], ["Hf", 0.6847, 0.9627, 0.4323], ["O", 0.3982, 0.532, 0.302], ["Hf", 0.9902, 0.9393, 0.1217], ["Ga", 0.7609, 0.6239, 0.4878], ["O", 0.7926, 0.7243, 0.1006], ["Hf", 0.6807, 0.0787, 0.0706], ["O", 0.1008, 0.8858, 0.5232], ["Hf", 0.0362, 0.7414, 0.9057], ["O", 0.8787, 0.6672, 0.8815], ["O", 0.6319, 0.6611, 0.9147], ["O", 0.8683, 0.9865, 0.4878], ["O", 0.1601, 0.6105, 0.8948], ["Hf", 0.6857, 0.7869, 0.2124], ["O", 0.5483, 0.5069, 0.7384], ["O", 0.5684, 0.8688, 0.3489], ["Hf", 0.2329, 0.2293, 0.5518], ["O", 0.0208, 0.7902, 0.7273], ["O", 0.5307, 0.4334, 0.0805], ["O", 0.4215, 0.0337, 0.285], ["O", 0.9553, 0.4055, 0.059], ["Hf", 0.3512, 0.1298, 0.7951], ["O", 0.267, 0.6205, 0.5278], ["O", 0.2584, 0.3917, 0.0811], ["Ga", 0.9571, 0.6926, 0.6226], ["O", 0.208, 0.0407, 0.8596], ["O", 0.6016, 0.9521, 0.5923], ["Hf", 0.4362, 0.59, 0.6312], ["O", 0.6328, 0.1244, 0.4086], ["O", 0.6985, 0.1052, 0.8945], ["O", 0.2455, 0.0763, 0.6397], ["Hf", 0.2541, 0.7869, 0.4722], ["O", 0.7675, 0.2587, 0.0591], ["O", 0.2415, 0.3906, 0.4555], ["Hf", 0.7281, 0.7251, 0.7919], ["O", 0.406, 0.5505, 0.95], ["O", 0.5925, 0.7255, 0.6758]]}, "structure_after_r2scan": {"lattice_angstrom": [[10.966, -0.54, 0.067], [-0.54, 11.218, 0.339], [0.067, 0.339, 11.96]], "sites_fractional": [["O", 0.7587, 0.4873, 0.5174], ["Ga", 0.4039, 0.1469, 0.32], ["O", 0.2315, 0.348, 0.7363], ["O", 0.575, 0.1407, 0.1593], ["Hf", 0.2743, 0.213, 0.0558], ["O", 0.618, 0.8961, 0.0979], ["Hf", 0.1375, 0.7066, 0.2005], ["O", 0.5179, 0.2897, 0.3121], ["Hf", 0.394, 0.7116, 0.8957], ["O", 0.2057, 0.8939, 0.8394], ["O", 0.392, 0.835, 0.014], ["Hf", 0.8931, 0.4177, 0.5866], ["O", 0.3531, 0.0405, 0.0902], ["Hf", 0.6523, 0.3225, 0.175], ["O", 0.8678, 0.0575, 0.1049], ["O", 0.6309, 0.3192, 0.8027], ["Hf", 0.4289, 0.9035, 0.1761], ["Hf", 0.5334, 0.4512, 0.9111], ["O", 0.4063, 0.2929, 0.9302], ["Hf", 0.1308, 0.5599, 0.4362], ["O", 0.3123, 0.7758, 0.2693], ["O", 0.2598, 0.6174, 0.1137], ["O", 0.1069, 0.7448, 0.3828], ["O", 0.1057, 0.5479, 0.2765], ["O", 0.0275, 0.2714, 0.6404], ["Hf", 0.161, 0.9362, 0.678], ["O", 0.8283, 0.2488, 0.5091], ["O", 0.7495, 0.8873, 0.8056], ["Hf", 0.0606, 0.3376, 0.8068], ["O", 0.5137, 0.6601, 0.2025], ["O", 0.9789, 0.7992, 0.2203], ["Hf", 0.8811, 0.0233, 0.8384], ["O", 0.032, 0.5597, 0.5856], ["O", 0.0344, 0.6366, 0.055], ["O", 0.4731, 0.5342, 0.5176], ["O", 0.1363, 0.3026, 0.9608], ["O", 0.7628, 0.2725, 0.3058], ["Hf", 0.9577, 0.8646, 0.386], ["Hf", 0.1564, 0.5037, 0.0012], ["O", 0.8167, 0.6111, 0.6926], ["O", 0.4941, 0.1436, 0.7364], ["Hf", 0.459, 0.6649, 0.3754], ["Hf", 0.9181, 0.1099, 0.5748], ["O", 0.8774, 0.7403, 0.506], ["Ga", 0.5491, 0.3123, 0.6705], ["Ga", 0.2765, 0.9498, 0.9733], ["Hf", 0.4339, 0.3712, 0.4403], ["O", 0.3177, 0.218, 0.4364], ["O", 0.645, 0.6818, 0.3927], ["O", 0.0712, 0.1699, 0.4567], ["O", 0.0528, 0.0018, 0.2857], ["Ga", 0.9178, 0.3187, 0.3436], ["O", 0.9911, 0.4179, 0.4368], ["O", 0.1501, 0.8588, 0.0631], ["Hf", 0.974, 0.2362, 0.0695], ["Ga", 0.1223, 0.1532, 0.3074], ["O", 0.3105, 0.88, 0.6039], ["O", 0.271, 0.1885, 0.2315], ["O", 0.9669, 0.9176, 0.9467], ["O", 0.8845, 0.3812, 0.7596], ["Ga", 0.6769, 0.2209, 0.435], ["Hf", 0.6153, 0.0154, 0.7525], ["O", 0.0099, 0.2543, 0.239], ["Hf", 0.8497, 0.5614, 0.046], ["Hf", 0.472, 0.8012, 0.6407], ["O", 0.7252, 0.4618, 0.9429], ["O", 0.0932, 0.5011, 0.8416], ["O", 0.3703, 0.6596, 0.7247], ["O", 0.5879, 0.307, 0.5226], ["O", 0.4729, 0.8152, 0.4725], ["O", 0.3876, 0.315, 0.6116], ["O", 0.9959, 0.0189, 0.7085], ["O", 0.7705, 0.4661, 0.1763], ["Hf", 0.3925, 0.5137, 0.1494], ["Hf", 0.7765, 0.305, 0.8838], ["O", 0.1032, 0.1156, 0.0857], ["O", 0.9318, 0.1967, 0.8943], ["O", 0.4898, 0.8693, 0.7964], ["O", 0.7849, 0.1056, 0.6999], ["O", 0.7861, 0.8733, 0.3129], ["Hf", 0.6512, 0.922, 0.4309], ["O", 0.384, 0.4951, 0.3203], ["Hf", 0.0089, 0.9505, 0.1199], ["Ga", 0.7213, 0.6395, 0.5332], ["O", 0.7778, 0.7027, 0.0993], ["Hf", 0.6906, 0.063, 0.071], ["O", 0.1078, 0.9156, 0.5093], ["Hf", 0.0597, 0.7625, 0.9073], ["O", 0.8797, 0.6805, 0.895], ["O", 0.5781, 0.6412, 0.8806], ["O", 0.8449, 0.9862, 0.4798], ["O", 0.2129, 0.675, 0.9105], ["Hf", 0.6795, 0.7637, 0.2127], ["O", 0.4807, 0.4505, 0.7446], ["O", 0.5534, 0.869, 0.2926], ["Hf", 0.1967, 0.2517, 0.5644], ["O", 0.0465, 0.7803, 0.7286], ["O", 0.5288, 0.4167, 0.09], ["O", 0.3563, 0.9858, 0.3312], ["O", 0.9694, 0.4147, 0.0336], ["Hf", 0.34, 0.2096, 0.7916], ["O", 0.2902, 0.6648, 0.4788], ["O", 0.2598, 0.3862, 0.1095], ["Ga", 0.9598, 0.6888, 0.6338], ["O", 0.2555, 0.1061, 0.9085], ["O", 0.603, 0.9507, 0.603], ["Hf", 0.3483, 0.5028, 0.6464], ["O", 0.5988, 0.0792, 0.402], ["O", 0.7003, 0.0907, 0.9027], ["O", 0.231, 0.1138, 0.6732], ["Hf", 0.2658, 0.8494, 0.4375], ["O", 0.7715, 0.2531, 0.0576], ["O", 0.2369, 0.431, 0.5119], ["Hf", 0.7305, 0.7071, 0.7996], ["O", 0.3843, 0.538, 0.9604], ["O", 0.63, 0.714, 0.6395]]}, "run_times": ["r²SCAN and HSE06 on the channel's crystal in our DFT code (8 atoms): 8 s on 16 vCPUs (Intel Xeon).", "melt, quench and vibrations of the glass with PET-MAD, 6 runs (116 atoms): 2,748 to 3,529 s each on 4 vCPUs (AMD EPYC).", "r²SCAN relaxation of the glass in our DFT code, 6 runs (116 atoms): 183 to 1,103 s each on 16 vCPUs (AMD EPYC).", "levels of the glass in our DFT code, once with HSE06 and twice with dielectric-dependent PBE0, 6 runs (116 atoms): 951 to 1,694 s each on 16 vCPUs (AMD EPYC).", "melt and quench of the insulator on the channel with PET-MAD, 10 runs (267 atoms): 1,238 to 2,472 s each on 16 vCPUs (AMD EPYC).", "r²SCAN relaxation of the stack in our DFT code, 10 runs (363 atoms): 192 to 507 s each on 16 vCPUs (AMD EPYC)."]}